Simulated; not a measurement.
{"formula": "CaAgIrF6", "space_group": "P-31c", "property": "elastic stiffness", "method": {"name": "r²SCAN, from the stresses under strains of about 1% with the atoms relaxed, at 0 K", "program": "dft", "known_error": "In our tests of r²SCAN on semiconductors and insulators without moments, the bulk modulus was typically 6% from the measured one (167 crystals), and the shear modulus 4%, mostly too high (57)."}, "notes": ["The constants are the independent ones, in Voigt's notation, with x along a and y in the plane of a and b.", "The first three moduli are a polycrystal's, as Hill's means of Reuss's and Voigt's bounds, and they give the sound speeds and the Debye temperature. The hydrostatic bulk modulus is a single crystal's, in the limit of zero pressure. The minimum conductivity is Cahill's estimate of what vibrations alone would carry in the same solid fully disordered, at high temperature, and isn't the crystal's.", "An elastically stable crystal can still have unstable vibrations.", "The values leave out spin–orbit coupling.", "The remaining notes are on the crystal's structure and ground state.", "r²SCAN puts Cu's and Ag's filled d levels too high, so such a compound's gap is typically 1 to 2 eV too narrow, and can close.", "With spin–orbit coupling a gap in r²SCAN is usually too narrow, so it needn't be nearer the real one than the gap without."], "caution": "Some of these results are doubtful; see the notes after them.", "structure": {"cell": {"a": 5.784, "c": 9.377}, "sites": [["Ag", "2b", 0, 0, 0], ["Ca", "2c", "1/3", "2/3", 0.25], ["Ir", "2d", "2/3", "1/3", 0.25], ["F", "12i", 0.0327, 0.3747, 0.636]], "relaxed_in": "r²SCAN", "starting_structure": "a calculated one from the Alexandria database"}, "values": {"bulk_modulus_GPa": 41.6, "shear_modulus_GPa": 10.4, "young_modulus_GPa": 28.9, "poisson_ratio": 0.38, "elastically_stable": true, "elastic_constants_GPa": {"C11": 88.0, "C12": 61.5, "C13": 43.1, "C33": 32.5, "C44": 14.2, "C15": 1.6}, "density_g_per_cm3": 5.55, "hydrostatic_bulk_modulus_GPa": 27.2, "bulk_modulus_bounds_GPa": [27.2, 56.0], "shear_modulus_bounds_GPa": [8.5, 12.4], "universal_anisotropy_index": 3.3, "bulk_over_shear_modulus": 3.98, "young_moduli_along_x_y_z_GPa": [30.0, 30.0, 7.6], "linear_compressibilities_along_x_y_z_per_TPa": [-9.27, -9.27, 55.4], "longitudinal_sound_speed_km_per_s": 3.16, "transverse_sound_speed_km_per_s": 1.37, "mean_sound_speed_km_per_s": 1.55, "debye_temperature_K": 187, "minimum_lattice_thermal_conductivity_W_per_m_K": 0.54}, "ground_state": {"method": "r²SCAN", "program": "dft", "energy_above_hull_meV_per_atom": 74, "magnetic_order": "none"}, "notes_on_the_results": {"notes": ["The crystal is so anisotropic that its polycrystal's moduli are only a rough guide."]}, "run_times": {"this_property": ["r²SCAN relaxation in a fixed cell for the elastic constants, 5 runs (18 atoms, 75 k-points): from 9 s (2 steps) to 15 s (4 steps) on 16 vCPUs (AMD EPYC), summing to 65 s."]}}